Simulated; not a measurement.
{"formula": "Ca3Ni2Cu2P4", "space_group": "P-3m1", "property": "electric field gradients and quadrupole couplings", "method": {"name": "r²SCAN", "program": "our DFT code", "known_error": "In our tests on 74 crystals, 83 quadrupole couplings of various elements lay typically 10% from the measured ones, and within 25% four times in five, though small ones can be far off."}, "notes": ["The gradients are for atoms at rest. Vzz is the tensor's principal value of largest size. A coupling is the size of eQVzz/h, for the isotope's tabulated quadrupole moment Q (Stone, IAEA, INDC(NDS)-0833, 2021). A site's number counts its element's sites in the structure's order.", "The gradient at Ni is less sure than the known error says. In our repeats of gradients over 0.3 × 10²¹ V/m² that passed our other checks, our DFT code's and VASP's sizes differed by over a quarter at 17 of 48 sites of Ni and 12 of 44 of Ir, against 4% of all others."], "structure": {"cell": {"a": 3.881, "c": 14.601}, "sites": [["Ca", "1a", 0, 0, 0], ["Ca", "2c", 0, 0, 0.2816], ["Ni", "2d", "1/3", "2/3", 0.4448], ["Cu", "2d", "1/3", "2/3", 0.8577], ["P", "2d", "1/3", "2/3", 0.1383], ["P", "2d", "1/3", "2/3", 0.5935]], "relaxed_in": "r²SCAN", "starting_structure": "a calculated one from the Open Quantum Materials Database"}, "values": {"sites": {"Ca1": {"Vzz_1e21_V_per_m2": -0.83, "asymmetry": 0.0, "isotope": "43Ca", "quadrupole_coupling_size_MHz": 0.822, "highest_NQR_line_MHz": 0.176}, "Ca2": {"Vzz_1e21_V_per_m2": -0.48, "asymmetry": 0.0, "isotope": "43Ca", "quadrupole_coupling_size_MHz": 0.47, "highest_NQR_line_MHz": 0.101}, "Ni": {"Vzz_1e21_V_per_m2": 4.15, "asymmetry": 0.0, "isotope": "61Ni", "quadrupole_coupling_size_MHz": 16.3, "highest_NQR_line_MHz": 8.13}, "Cu": {"Vzz_1e21_V_per_m2": 10.2, "asymmetry": 0.0, "Vzz_axis": "along c", "isotope": "63Cu", "quadrupole_coupling_size_MHz": 54.2, "highest_NQR_line_MHz": 27.1}, "P1": {"Vzz_1e21_V_per_m2": -0.38, "asymmetry": 0.0}, "P2": {"Vzz_1e21_V_per_m2": -2.95, "asymmetry": 0.0}}}, "ground_state": {"method": "r²SCAN", "program": "our DFT code", "energy_above_hull_meV_per_atom": 50, "magnetic_order": "none"}, "notes_on_the_results": {"notes": ["By Löwdin's projections, Cu's d orbitals hold 9.71 electrons, and dxy + dx²−y² − (dxz + dyz)/2 − dz² is −0.06, with z along the axis of Vzz. These counts move charge from anions to cations, so they compare only between sites with like neighbours, and to about 0.03 electron. A positive imbalance makes Vzz more positive, but uneven p orbitals, which aren't counted, often outweigh it.", "At Ca1, Ca2, Ni, P1 and P2, a coarser mesh of k-points may change the gradient by up to a quarter, or by 0.04 × 10²¹ V/m² where it is small."]}, "run_times": {"this_property": ["Our DFT code, r²SCAN single point with electric field gradients (11 atoms, 1,280 k-points): 14 s on 16 vCPUs (AMD EPYC).", "Our DFT code, r²SCAN single point with electric field gradients (11 atoms, 676 k-points): 19 s on 4 vCPUs (AMD EPYC).", "Our DFT code, r²SCAN single point (11 atoms, 676 k-points): 31 s on 4 vCPUs (AMD EPYC).", "Together these used 7.1 vCPU-minutes."]}}